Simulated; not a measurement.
{"formula": "TiSi2", "space_group": "Cmcm", "property": "dilute substitutional solute", "of": {"solute": "Se"}, "method": {"name": "r²SCAN supercell, relaxed in a fixed cell and corrected for its strain", "program": "dft", "known_error": "In pure non-magnetic metals, plain r²SCAN missed 22 measured heats of solution by 0.13 eV on average and up to 0.5, 32 changes of volume by 0.6 Å³ and up to 3.8, with transition metals' the worst, and 18 bindings with a vacancy by 0.07 eV and up to 0.2, and all three heats at saturation were 0.3 to 0.7 eV too high; no compound was checked."}, "notes": ["One atom of Se took the place of one of Si or Ti in a supercell of 54 atoms that repeats every 9.3 Å, and the atoms were relaxed in the fixed cell. Each of three unlike sites was calculated.", "No site between the atoms was calculated. Each relaxation kept its starting symmetry, so a lower form with less would have been missed. Zero-point motion and the entropy of vibrations are left out.", "An element's sites are numbered in the order in which the structure lists them."], "structure": {"cell": {"a": 3.526, "b": 13.509, "c": 3.567}, "sites": [["Ti", "4c", 0, 0.1032, 0.25], ["Si", "4c", 0, 0.4417, 0.25], ["Si", "4c", 0, 0.7503, 0.25]], "relaxed_in": "r²SCAN", "starting_structure": "a calculated one from the Materials Project"}, "values": {"replaces": "Si", "site": ["Si", "4c", 0, 0.7503, 0.25], "heat_of_solution_from_its_element_eV": 1.19, "chemical_potential_of_the_replaced_atom_for_that_heat_from_its_element_eV": -0.05, "heat_of_solution_at_saturation_eV": 2.41, "change_of_volume_Å3_per_solute_atom": 6.5}, "ground_state": {"method": "r²SCAN", "program": "dft", "energy_above_hull_meV_per_atom": 0, "magnetic_order": "none"}, "notes_on_the_results": {"notes": ["Its heat of solution on Si2 is 1.19 eV, counted from trigonal Se (space group P3_121). That is for the growth of the host that favours the solute most, with a chemical potential, counted from the element at 0 K, of −0.05 eV for Si, in equilibrium with solid TiSi from the Materials Project. It would be 1.38 eV on Si1 and 3.95 eV on Ti, in the growth that favours each. At saturation the heat on Si2 is 2.41 eV, with chemical potentials, counted from the elements at 0 K, of −1.17 eV for Se and 0.00 eV for Si, in equilibrium with elemental Si and solid Ti₅Se₈ (structure by analogy). The higher that is, the less dissolves.", "Relaxing moves the nearest atoms: 4 Si by 0.12 Å outwards on average; 4 Ti by 0.02 Å inwards on average. By the cell's stress and the host's bulk modulus, each atom of Se would swell the crystal by 6.5 Å³, or 46% of a mean atom's volume. For the fixed cell's strain, 0.02 eV has been taken off its energy there. No moment was put on the solute."]}, "run_times": {"this_property": ["Choice of a supercell: 3 s on 16 vCPUs (AMD EPYC).", "r²SCAN single point, 9 runs: from 13 s (6 atoms, 1,800 k-points) to 2.1 min (54 atoms, 200 k-points) on 16 vCPUs, summing to 8.9 min.", "r²SCAN relaxation in a fixed cell, 6 runs (54 atoms, 3×3×3 k-mesh): from 23 s (4 steps) to 42 s (6 steps) on 16 vCPUs (AMD EPYC), summing to 3.0 min.", "Together these used 3.2 vCPU-hours.", "Its runs, timed or not, include those on the perfect crystal, but not any shared ones behind its elements' energies and its competing phases."]}}